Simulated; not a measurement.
{"material": "Ag(111) on Ti-ended Ti₅Si₃(0001) (Mn₅Si₃ structure)", "family": "metal films on silicides and a germanide", "design": {"metal": "Ag(111)", "substrate": "Ti5Si3(0001):Ti"}, "interface": "Ag(111) on Ti-ended Ti₅Si₃(0001) (Mn₅Si₃ structure)", "metal_structure": "fcc", "model": "A clean film on a clean face, at 0 K. It is strained to a common cell with at least six of its atoms to a layer, and never to a smaller one or a multiple of that, even where the two lattices match, so it usually meets the face at many different sites. The work of adhesion is the work to part them, or twice the metal's surface energy if that is less. The contact angle follows from it by the Young–Dupré equation.", "method": "r²SCAN+rVV10 with PAW at 450 eV, in the DFT code. The learned potential PET-MAD searched for the face's reconstruction and the film's placing, and DFT relaxed the lowest that it found, with the ceramic's lower half held and the film's outer layers rigid. There is no dipole correction. Each material's crystal and surface energy, and an insulator's band edges, were calculated once beforehand, and aren't among this design's timed runs.", "check_against_measurements": {"summary": "No measurement of wetting was found for these crystals, so the values are unchecked. On insulating oxides and halides, the same method's changes were 0.73 J/m² off, against 0.84 for predicting none.", "properties": {}}, "warnings": ["This face's ending names its highest atoms, or an ionic crystal's highest cation, which needn't make up its whole outer plane."], "caution": "Some of these results are doubtful; see the notes after them.", "work_of_adhesion_J_per_m2": 2.29, "work_to_part_J_per_m2": 2.29, "work_to_part_before_sides_relax_J_per_m2": 2.97, "work_to_part_by_PET_MAD_J_per_m2": 1.93, "given_back_as_sides_relax_J_per_m2": {"film": 0.61, "ceramic": 0.07}, "contact_angle_degrees": 32, "metal_surface_energy_J_per_m2": 1.24, "ceramic_surface_energy_mean_of_both_faces_J_per_m2": 2.35, "first_layer_above_highest_ceramic_atom_angstrom": 1.71, "first_layer_to_nearest_ceramic_atom": {"Ag–Ti": {"least_angstrom": 2.55, "mean_angstrom": 2.79, "film_atoms": 7, "film_atoms_near_the_least": 4, "near_means_within_angstrom": 0.35}, "Ag–Si": {"least_angstrom": 2.7, "mean_angstrom": 3.37, "film_atoms": 7, "film_atoms_near_the_least": 3, "near_means_within_angstrom": 0.35}}, "in_the_top_angstrom_of_a_cell_of_the_bare_face": "2 Ti", "area_angstrom2": 47.8, "film_principal_strains": [-0.0253, -0.0253], "angle_as_laid_between_film_shortest_in_plane_bond_and_face_shortest_repeat_degrees": 19.1, "k_mesh": [4, 4, 1], "crystals": ["Ti₅Si₃ is indexed in P63/mcm, with a = 7.432 Å, c = 5.100 Å, as DFT relaxed it. It started from the Crystallography Open Database's entry 1541130, which PET-MAD relaxed first."], "structure_relaxed_by_PET_MAD": {"cell_angstrom": [[-3.716, 6.436, 0.0], [-7.432, 0.0, 0.0], [0.0, 0.0, 29.339]], "elements": ["Ti", "Ti", "Ti", "Si", "Si", "Si", "Ti", "Ti", "Ti", "Ti", "Ti", "Si", "Si", "Si", "Ti", "Ti", "Ti", "Ti", "Ti", "Si", "Si", "Si", "Ti", "Ti", "Ti", "Ti", "Ti", "Si", "Si", "Si", "Ti", "Ti", "Ag", "Ag", "Ag", "Ag", "Ag", "Ag", "Ag", "Ag", "Ag", "Ag", "Ag", "Ag", "Ag", "Ag", "Ag", "Ag", "Ag", "Ag", "Ag", "Ag", "Ag", "Ag", "Ag", "Ag", "Ag", "Ag", "Ag", "Ag"], "positions_angstrom": [[-5.559, 0.001, 5.673], [-4.653, 4.814, 5.672], [-8.368, 1.624, 5.672], [-2.872, 0.001, 5.5], [-5.994, 2.489, 5.5], [-9.71, 3.949, 5.503], [-3.716, 2.146, 6.614], [-7.43, 4.292, 6.614], [-1.835, 0.001, 8.087], [-6.514, 1.591, 8.088], [-10.229, 4.846, 8.089], [-4.486, 0.0, 8.052], [-5.188, 3.886, 8.053], [-8.904, 2.551, 8.052], [-7.432, 4.291, 9.327], [-3.716, 2.145, 9.327], [-5.574, -0.002, 10.616], [-4.639, 4.83, 10.618], [-0.926, 1.606, 10.618], [-2.92, -0.0, 10.626], [-5.968, 2.53, 10.622], [-2.253, 3.902, 10.625], [-3.713, 2.144, 11.94], [-7.432, 4.288, 11.932], [-1.841, 0.01, 13.136], [-6.494, 1.59, 13.122], [-2.8, 4.83, 13.134], [-8.194, 6.426, 13.162], [-5.194, 3.888, 13.157], [-1.466, 2.556, 13.165], [-7.423, 4.288, 14.492], [-3.72, 2.151, 14.494], [-16.576, 8.858, 16.613], [-14.218, 6.935, 16.578], [-15.867, 11.517, 15.602], [-13.689, 9.952, 16.566], [-19.201, 7.988, 15.596], [-20.6, 12.662, 15.593], [-18.525, 10.735, 17.057], [-16.841, 10.428, 19.136], [-14.788, 8.594, 18.917], [-12.646, 6.726, 18.908], [-14.239, 11.381, 18.925], [-19.609, 9.452, 19.145], [-17.476, 7.669, 18.982], [-19.059, 12.334, 19.146], [-17.436, 11.959, 21.486], [-15.312, 10.12, 21.486], [-13.189, 8.281, 21.486], [-11.066, 6.442, 21.486], [-20.09, 11.04, 21.486], [-17.967, 9.201, 21.486], [-15.843, 7.362, 21.486], [-16.374, 8.894, 23.839], [-14.251, 7.055, 23.839], [-15.843, 11.653, 23.839], [-13.72, 9.814, 23.839], [-19.028, 7.975, 23.839], [-20.621, 12.572, 23.839], [-18.498, 10.733, 23.839]]}, "structure_relaxed_by_DFT": {"cell_angstrom": [[-3.716, 6.436, 0.0], [-7.432, 0.0, 0.0], [0.0, 0.0, 29.339]], "elements": ["Ti", "Ti", "Ti", "Si", "Si", "Si", "Ti", "Ti", "Ti", "Ti", "Ti", "Si", "Si", "Si", "Ti", "Ti", "Ti", "Ti", "Ti", "Si", "Si", "Si", "Ti", "Ti", "Ti", "Ti", "Ti", "Si", "Si", "Si", "Ti", "Ti", "Ag", "Ag", "Ag", "Ag", "Ag", "Ag", "Ag", "Ag", "Ag", "Ag", "Ag", "Ag", "Ag", "Ag", "Ag", "Ag", "Ag", "Ag", "Ag", "Ag", "Ag", "Ag", "Ag", "Ag", "Ag", "Ag", "Ag", "Ag"], "positions_angstrom": [[-5.559, 0.001, 5.673], [-4.653, 4.814, 5.672], [-8.368, 1.624, 5.672], [-2.872, 0.001, 5.5], [-5.994, 2.489, 5.5], [-9.71, 3.949, 5.503], [-3.716, 2.146, 6.614], [-7.43, 4.292, 6.614], [-1.835, 0.001, 8.087], [-6.514, 1.591, 8.088], [-10.229, 4.846, 8.089], [-4.486, 0.0, 8.052], [-5.188, 3.886, 8.053], [-8.904, 2.551, 8.052], [-7.432, 4.291, 9.327], [-3.716, 2.145, 9.327], [-5.58, -0.001, 10.597], [-4.639, 4.835, 10.597], [-0.922, 1.602, 10.596], [-2.926, 0.002, 10.613], [-5.964, 2.535, 10.611], [-2.252, 3.899, 10.612], [-3.712, 2.145, 11.917], [-7.429, 4.289, 11.903], [-1.845, 0.011, 13.082], [-6.494, 1.594, 13.071], [-2.794, 4.827, 13.078], [-8.2, 6.427, 13.154], [-5.19, 3.889, 13.157], [-1.461, 2.55, 13.158], [-7.429, 4.289, 14.428], [-3.713, 2.141, 14.452], [-16.587, 8.85, 16.546], [-14.191, 6.92, 16.526], [-15.863, 11.521, 15.526], [-13.701, 9.966, 16.514], [-19.197, 7.985, 15.53], [-20.603, 12.66, 15.535], [-18.53, 10.727, 16.975], [-16.862, 10.418, 19.051], [-14.802, 8.582, 18.832], [-12.661, 6.714, 18.884], [-14.254, 11.365, 18.891], [-19.614, 9.445, 19.053], [-17.486, 7.656, 18.912], [-19.074, 12.314, 19.058], [-17.436, 11.969, 21.37], [-15.312, 10.13, 21.37], [-13.189, 8.291, 21.37], [-11.066, 6.452, 21.37], [-20.09, 11.049, 21.37], [-17.967, 9.21, 21.37], [-15.843, 7.371, 21.37], [-16.374, 8.904, 23.723], [-14.251, 7.065, 23.723], [-15.843, 11.662, 23.723], [-13.72, 9.823, 23.723], [-19.028, 7.984, 23.723], [-20.621, 12.582, 23.723], [-18.497, 10.743, 23.723]]}, "notes_on_the_results": {"warnings": ["The first layer has been pulled out of shape. For 2 of its 7 Ag, the nearest atom of the film's other layers is 3.72 to 3.73 Å away, against 2.86 Å as it was laid. Parting the film just behind that layer wasn't calculated."]}, "run_times": ["search of a film's placings with PET-MAD (60 atoms): 50 s on 16 vCPUs (Intel Xeon).", "r²SCAN+rVV10 relaxation of a slab, 5 runs (28 to 60 atoms): 34 to 463 s each on 16 vCPUs (AMD EPYC, Intel Xeon)."]}